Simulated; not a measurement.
{"formula": "Ti3TaRu4", "space_group": "I4/mmm", "property": "electric field gradients and quadrupole couplings", "method": {"name": "r²SCAN", "program": "dft", "known_error": "In our tests on 74 crystals, 83 quadrupole couplings of various elements lay typically 10% from the measured ones, and within 25% four times in five, though small ones can be far off."}, "notes": ["The gradients are for atoms at rest. Vzz is the tensor's principal value of largest size. A coupling is the size of eQVzz/h, for the isotope's tabulated quadrupole moment Q (Stone, IAEA, INDC(NDS)-0833, 2021). A site's number counts its element's sites in the structure's order.", "Spin–orbit coupling is left out, which can move the gradients at and beside Ta. In our tests it moved some heavy elements' by next to nothing, and Bi's in Bi₂Se₃ by over half."], "caution": "Some of these results are doubtful; see the notes after them.", "values": {"sites": {"Ti1": {"Vzz_1e21_V_per_m2": 0.36, "asymmetry": 0.0, "Vzz_axis": "along c", "isotope": "49Ti", "quadrupole_coupling_size_MHz": 2.15, "highest_NQR_line_MHz": 0.46}, "Ti2": {"Vzz_1e21_V_per_m2": -0.2, "asymmetry": 0.0, "Vzz_axis": "along c", "isotope": "49Ti", "quadrupole_coupling_size_MHz": 1.21, "highest_NQR_line_MHz": 0.26}, "Ta": {"Vzz_1e21_V_per_m2": 0.3, "asymmetry": 0.0, "isotope": "181Ta", "quadrupole_coupling_size_MHz": 23.3, "highest_NQR_line_MHz": 4.98}, "Ru": {"Vzz_1e21_V_per_m2": -0.12, "asymmetry": 0.01, "isotope": "101Ru", "quadrupole_coupling_size_MHz": 1.32, "highest_NQR_line_MHz": 0.395}}}, "structure": {"cell": {"a": 4.368, "c": 12.356}, "sites": [["Ti", "2a", 0, 0, 0], ["Ti", "4e", 0, 0, 0.2489], ["Ta", "2b", 0, 0, 0.5], ["Ru", "8g", 0, 0.5, 0.1261]], "relaxed_in": "r²SCAN", "starting_structure": "a guess, made by putting other elements into another crystal's structure, and relaxing or resizing it with learned potentials"}, "ground_state": {"method": "r²SCAN", "program": "dft", "energy_above_hull_meV_per_atom": 1, "magnetic_order": "none"}, "notes_on_the_results": {"notes": ["At Ta and Ru, a coarser mesh of k-points may change the gradient by up to a quarter, or by 0.04 × 10²¹ V/m² where it is small.", "The remaining notes are on the crystal's structure and ground state.", "Learned potentials relaxed some other structures of this formula and put them higher, and DFT didn't calculate them, so one may still be lower."]}, "run_times": {"this_property": ["r²SCAN single point with electric field gradients (8 atoms, 4,000 k-points): 16 s on 16 vCPUs (AMD EPYC).", "r²SCAN single point with electric field gradients (8 atoms, 1,728 k-points): 21 s on 4 vCPUs (AMD EPYC).", "Together these used 5.7 vCPU-minutes."]}}